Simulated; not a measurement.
{"formula": "MgAlO(PO4)", "space_group": "P2_1/c", "property": "Seebeck coefficient against doping and temperature", "of": {"carriers": "holes"}, "method": {"name": "Boltzmann equation at a constant relaxation time, on r²SCAN's bands with spin–orbit coupling", "program": "The DFT code and BoltzTraP2 26.3.1", "known_error": "In our only tests with gaps over 1 eV in r²SCAN, on three oxides and TiCoSb, whose gaps reach 2.2 eV, it fell short of all 14 measured coefficients, typically by a third. Our checks add no k-points between the lines that a note describes, so a value can occasionally be off by several times what they show, above all where many bands cross near an edge, as in a supercell."}, "notes": ["Each mass is that of one parabolic band with as many holes and the same conductivity or Seebeck coefficient.", "The values without an axis are for grains of all orientations side by side. In so low a symmetry the axes are the conductivity's principal ones, which are found anew at each doping and temperature.", "While one sign of carrier conducts, the coefficient depends on how the relaxation time changes with energy, and not on its length. The second set of values has scattering in proportion to the density of states, which in doped crystals missed measurements by more, nearly always falling short, and sometimes had the wrong sign.", "Doping only moves the Fermi level in the static crystal's bands, which is crude at 10²¹ per cm³. Phonon drag and polarons are left out, and whether the crystal can be so doped or so heated isn't calculated.", "The remaining notes are on the crystal's structure and ground state.", "The gap in r²SCAN is typically 20 to 30% too narrow, by our tests."], "caution": "Some of these results are doubtful; see the notes after them.", "values": {"net_doping_per_cm3": [1e+18, 1e+19, 1e+20, 1e+21], "seebeck_coefficient_microvolt_per_K": {"300 K": [737, 539, 341, 147], "600 K": [802, 603, 405, 208], "900 K": [837, 638, 440, 242]}, "seebeck_coefficient_with_scattering_by_density_of_states_microvolt_per_K": {"300 K": [694, 496, 300, 119], "600 K": [769, 570, 372, 177], "900 K": [810, 612, 414, 217]}, "seebeck_coefficient_by_axis_microvolt_per_K": {"best conducting": {"300 K": [740, 542, 344, 148], "600 K": [798, 600, 402, 204], "900 K": [828, 629, 431, 232]}, "second": {"300 K": [722, 523, 325, 128], "600 K": [792, 594, 396, 201], "900 K": [843, 645, 447, 252]}, "third": {"300 K": [764, 565, 369, 186], "600 K": [null, 640, null, null], "900 K": [null, null, null, null]}}, "conductivity_over_relaxation_time_1e18_per_ohm_m_s": {"300 K": [0.0044, 0.044, 0.44, 3.9], "600 K": [0.0031, 0.031, 0.3, 2.8], "900 K": [0.0023, 0.023, 0.22, 2.1]}, "conductivity_over_relaxation_time_by_axis_1e18_per_ohm_m_s": {"best conducting": {"300 K": [0.0086, 0.086, 0.85, 7.8], "600 K": [0.006, 0.06, 0.59, 5.5], "900 K": [0.0043, 0.043, 0.42, 4.0]}, "second": {"300 K": [0.0035, 0.035, 0.35, 2.9], "600 K": [0.0022, 0.022, 0.21, 1.9], "900 K": [0.0016, 0.016, 0.16, 1.5]}, "third": {"300 K": [0.0011, 0.011, 0.11, 1.1], "600 K": [null, 0.01, null, null], "900 K": [null, null, null, null]}}, "fermi_level_below_the_valence_band_top_eV": {"300 K": [-0.16, -0.1, -0.04, 0.03], "600 K": [-0.38, -0.26, -0.14, -0.01], "900 K": [-0.62, -0.44, -0.26, -0.08]}, "conductivity_mass_in_electron_masses": {"300 K": [6.4, 6.4, 6.4, 7.1], "600 K": [9.2, 9.2, 9.3, 10], "900 K": [12, 12, 13, 13]}, "seebeck_mass_in_electron_masses": {"300 K": [6.6, 6.6, 6.6, 5.9], "600 K": [5.4, 5.4, 5.4, 5.2], "900 K": [4.8, 4.8, 4.7, 4.6]}, "highest_power_factor_over_relaxation_time_1e10_W_per_m_K2_s": {"300 K": 8.9, "600 K": 12, "900 K": 12}, "doping_at_that_power_factor_per_cm3": {"300 K": 7e+20, "600 K": 1e+21, "900 K": 1e+21}, "seebeck_coefficient_at_that_power_factor_microvolt_per_K": {"300 K": 179, "600 K": 208, "900 K": 242}, "gap_of_these_bands_eV": 5.88}, "structure": {"cell": {"a": 7.111, "b": 10.342, "c": 5.454, "beta": 98.51}, "sites": [["Mg", "4e", 0.0154, 0.1421, 0.1162], ["Al", "4e", 0.36, 0.1747, 0.5573], ["P", "4e", 0.2188, 0.5983, 0.9327], ["O", "4e", 0.0857, 0.6846, 0.0599], ["O", "4e", 0.1107, 0.5457, 0.688], ["O", "4e", 0.2688, 0.2191, 0.2554], ["O", "4e", 0.2853, 0.015, 0.6069], ["O", "4e", 0.3914, 0.6768, 0.8819]], "relaxed_in": "r²SCAN", "starting_structure": "a calculated one from the Materials Project"}, "ground_state": {"method": "r²SCAN", "program": "dft", "energy_above_hull_meV_per_atom": 0, "magnetic_order": "none"}, "notes_on_the_results": {"notes": ["The holes are so heavy that they may hop rather than move in bands, which the calculation assumes.", "The bands have a gap of 5.88 eV, against a gap of 5.88 eV without spin–orbit coupling.", "Within 0.3 eV of their top, the valence bands have maxima at the zone-boundary point k = (0.5, 0, 0) (one valley), at the zone-boundary point k = (0.5, 0, 0) (one valley, 0.02 eV lower), at a point near k = (0.33, 0, −0.14) (2 valleys, 0.14 eV lower), at the zone-boundary point k = (0.5, 0.5, 0) (one valley, 0.16 eV lower) and further off at other points. Here k is in the reciprocal axes of the conventional cell. Valleys with a barrier of under 15 meV between them count as one. Where two bands cross, the interpolation can make the crossing look like a valley.", "The sums count the calculated bands' states within 1.2 eV of the band edges, with BoltzTraP2's limit on the Fermi function's argument (fd._FD_XMAX) set to 60. For the second set, our script finds the mean squared velocity at each energy in bins of 0.005 meV, on up to eight randomly shifted k-meshes.", "BoltzTraP2 interpolated the bands from 389 k-points that symmetry leaves distinct, and misses further points near the edges by about 1 meV. The crystal's lattice planes lie up to 10.3 Å apart, so each k-point near a band edge was put on a line of 12 across the zone, at right angles to those planes. As a check, the sums were repeated with lines of half as many, and with a Fourier series that is smoother from one line to the next, each time with other random shifts. That changes the given tables of Seebeck coefficients and conductivities by 5% or less, with a coefficient's size taken as at least 86 μV/K and at most 500. Any that it changes by over 5%, or doesn't give, is null, as is an axis's coefficient wherever its conductivity is. So is any mass or power factor that rests on one, or itself changes by over 10%, or whose best doping isn't settled.", "The highest power factor is sought among the dopings of 10¹⁷ to 10²¹ per cm³ that give the coefficient the carriers' own sign, and leave the Fermi level within 0.5 eV of the gap. At 600 and 900 K it is still rising at one of those limits."]}, "run_times": {"this_property": ["r²SCAN+SOC single point with band energies, 3 runs (32 atoms, 36 k-points): from 25 s (bands at 42 k-points) to 69 s (bands at 38 k-points) on 16 vCPUs, summing to 2.5 min.", "r²SCAN+SOC single point with band energies, 2 runs (32 atoms, 36 k-points, bands at 118 k-points): 4.5 to 5.7 min each on 16 vCPUs (Intel Xeon).", "BoltzTraP2, band interpolation and Boltzmann transport, 3 runs (32 atoms, 18 bands): from 24 s (389 irreducible k-points) to 29 s (263 irreducible k-points) on 4 vCPUs (AMD EPYC), summing to 81 s.", "BoltzTraP2, band interpolation and search for valleys (32 atoms, 18 bands, 159 irreducible k-points): 4 s on 4 vCPUs (AMD EPYC).", "Together these used 3.5 vCPU-hours."]}}